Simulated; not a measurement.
{"formula": "PrFeSi2", "space_group": "Cmcm", "property": "relaxed structure and formation energy", "method": {"name": "r²SCAN", "program": "our DFT code", "known_error": "On magnetic metals in our tests, it missed measured formation enthalpies by 0.08 eV per atom and volumes by 2% on average. Its competing phases and elements may have used one too. Put on one zero, their energies agreed within 0.13 meV per atom in nine of ten, but about one magnetic run in fifty ended in another state."}, "notes": ["A learned potential took the relaxation's first steps, and DFT finished it. No distortion of lower symmetry was looked for, except any that an order of spins or orbitals brings, so the crystal may be unstable against one.", "The hull is built from a list of measured and predicted phases of these elements, in the same method. Most of those were relaxed by a learned potential and then loosely by DFT, which in a few left the potential's cell as it was.", "The states at the Fermi level are averaged over about 0.1 eV.", "A label such as Si1 counts that element's sites, in the structure's order.", "The formation energy is relative to double hcp Pr, ferromagnetic bcc Fe and diamond Si.", "Pr is calculated as trivalent, with its 4f electrons held in the core, so their moment and levels are left out. Its PAW file is pslibrary's, regenerated with an added f projector that was set by agreement with VASP.", "Holding 4f in the core leaves false steps in formation energy from one lanthanide to the next. The energy above the hull mostly cancels these steps. r²SCAN puts the magnetic metals Cr, Fe and Co too low in energy beside many of their compounds, so one that has been made can seem unstable, most of all where that element is among its competing phases. In our tests, the formation energies of CoSb, Co₂P, Zr₂Co, HfCo₂, FeGe, FeSi and Cr₃Si lay about 0.1 to 0.2 eV per atom above measured ones, but those of Pt's alloys with Cr or Fe (CrPt₃, FePt, FePt₃ and Fe₃Pt) lay about as far below. A frozen 4f shell overstates the lanthanides' contraction. In our r²SCAN tests against measured cells, insulators' volumes were typically 2% too large with Pr or Nd and 1 to 2% too small with Dy to Tm, against 0.5% too large with Y, La or Lu.", "r²SCAN can give a metal moments that are too large, or that the real one lacks, and can choose the wrong order."], "caution": "Some of these results are doubtful; see the notes after them.", "structure": {"cell": {"a": 4.156, "b": 17.133, "c": 4.057}, "sites": [["Pr", "4c", 0, 0.1042, 0.25], ["Fe", "4c", 0, 0.7496, 0.25], ["Si", "4c", 0, 0.3172, 0.25], ["Si", "4c", 0, 0.4632, 0.25]], "relaxed_in": "r²SCAN", "before_relaxation": {"source": "a measured one from the Crystallography Open Database", "space_group": "Cmcm", "cell": {"a": 4.103, "b": 17.04, "c": 4.016}, "sites": [["Pr", "4c", 0, 0.1044, 0.25], ["Fe", "4c", 0, 0.7509, 0.25], ["Si", "4c", 0, 0.3195, 0.25], ["Si", "4c", 0, 0.4646, 0.25]]}}, "values": {"formation_energy_eV_per_atom": -0.572, "energy_above_hull_meV_per_atom": 0, "band_gap_eV": 0.0, "states_at_fermi_level_per_eV_per_atom": 0.38, "unenhanced_sommerfeld_coefficient_mJ_per_K2_per_mol_of_atoms": 0.9, "density_g_per_cm3": 5.81, "volume_Å3_per_atom": 18.06, "magnetic_order_without_4f_moments": "antiferromagnetic", "kind_of_order_is_decided_in_this_method": true, "net_moment_without_4f_moments_μB_per_formula_unit": 0.0, "dimensions_of_bonding": 3, "is_polar": false, "nearest_neighbours_Å": {"Fe–Si": 2.33, "Si–Si": 2.39, "Pr–Si": 3.12}, "neighbours": {"Pr": "10 Si (4 at 3.12, 2 at 3.19 and 4 at 3.20 Å) and 4 Fe (2 at 3.22 and 2 at 3.24 Å) [1 more Si at 3.65 Å]", "Fe": "4 Si (2 at 2.33 and 2 at 2.38 Å), 4 Fe at 2.90 Å and 4 Pr (2 at 3.22 and 2 at 3.24 Å)", "Si1": "4 Fe (2 at 2.33 and 2 at 2.38 Å), 1 Si at 2.50 Å and 4 Pr at 3.20 Å [1 more Pr at 3.65 Å]", "Si2": "3 Si (2 at 2.39 and 1 at 2.50 Å) and 6 Pr (4 at 3.12 and 2 at 3.19 Å)"}, "lowest_mixture_of_other_formulas": [{"formula": "Pr10Si17", "space_group": "Imm2", "share_of_atoms": 0.5, "formation_energy_eV_per_atom": -0.717, "structure_is_by_analogy": true}, {"formula": "PrFe3Si2", "space_group": "P6_3/mmc", "share_of_atoms": 0.389, "formation_energy_eV_per_atom": -0.459, "structure_is_from": "Alexandria"}, {"formula": "FeSi", "space_group": "P2_13", "share_of_atoms": 0.111, "formation_energy_eV_per_atom": -0.276, "structure_is_from": "the Materials Project"}], "energy_above_that_mixture_meV_per_atom": -5}, "measured": ["Measured at an unlisted temperature: a = 4.103 Å, b = 17.040 Å and c = 4.016 Å (Malaman et al., Physical Review B, 1990; COD 1008440). The relaxed volume is 2.9% larger. In the measured cell, the relaxed fractional coordinates put every atom within 0.04 Å of its measured place.", "The measured magnetic order of its Pr atoms is ferromagnetic, at low temperature (quoted by Malaman et al., Journal of Magnetism and Magnetic Materials, 1990). The calculation holds the 4f electrons of Pr in the core, and so leaves out their moments.", "The measured Curie temperature of its Pr atoms is 26 K (quoted by Malaman et al., Journal of Magnetism and Magnetic Materials, 1990). The calculation holds the 4f electrons of Pr in the core, and so leaves out their moments.", "A real order can be non-collinear, or repeat over a longer distance than any of the few arrangements that are calculated.", "Measured: volume 17.55 Å³/atom (diffraction)."], "notes_on_the_results": {"notes": ["Another structure of this formula, one built by analogy with a form of SmFeSi₂, in space group P2_1/m, lies 2 meV per atom below the crystal, which counts as a tie, and has nearly the same volume.", "In its magnetic order, a distortion strains the crystal by up to 0.8%, which is averaged out in the structure that is given."]}, "run_times": {"relaxation_and_ground_state": ["Our DFT code, r²SCAN single point, 5 runs (8 atoms): from 12 s (64 k-points, spin-polarised) to 30 s (320 k-points, spin-polarised, light settings) on 4 vCPUs (AMD EPYC), summing to 92 s.", "Our DFT code, r²SCAN single point, 12 runs (spin-polarised): from 9 s (8 atoms, 480 k-points, light settings) to 76 s (32 atoms, 120 k-points, light settings) on 16 vCPUs (AMD EPYC), summing to 5.5 min.", "Our DFT code, r²SCAN relaxation, 5 runs: from 19 s (8 atoms, 270 k-points, spin-polarised, 7 steps) to 50 s (16 atoms, 147 k-points, spin-polarised, 7 steps) on 16 vCPUs, summing to 2.4 min.", "Our DFT code, r²SCAN single point with band energies (16 atoms, 350 k-points, bands at 412 k-points, spin-polarised): 93 s on 16 vCPUs (AMD EPYC).", "Together these used 2.6 vCPU-hours."]}}